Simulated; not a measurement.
{"formula": "Ag2IF·H2O", "space_group": "P2_1", "property": "piezoelectric response", "method": {"name": "r²SCAN+rVV10, from the Berry phases and stresses of strained cells, the Born charges and the vibrations at Γ, at 0 K, with the response to a field in r²SCAN", "program": "dft", "known_error": "In our tests of r²SCAN on three crystals like wurtzite, d₃₃ was 2 to 20% from the measured one, and a soft crystal's coefficients, or those whose electrons' and atoms' parts largely cancel, can be much further off."}, "notes": ["The H nuclei's zero-point motion is left out, and can change the response greatly where a hydrogen bond is short or a group of atoms turns easily.", "The coefficients are the independent ones of one domain, in Voigt's notation, with x along a and y in the plane of a and b. e is for a held strain, and d for a free crystal. Both change sign in the inverted crystal.", "The values leave out spin–orbit coupling.", "The remaining notes are on the crystal's structure and ground state.", "r²SCAN+rVV10 puts Cu's and Ag's filled d levels too high, so such a compound's gap is typically 1 to 2 eV too narrow, and can close."], "caution": "The crystal's structure or ground state is in some doubt; see the notes after the results.", "structure": {"cell": {"a": 4.644, "b": 7.849, "c": 6.063, "beta": 97.61}, "sites": [["Ag", "2a", 0.0061, 0, 0.2868], ["Ag", "2a", 0.1017, 0.6342, 0.3007], ["O", "2a", 0.2345, 0.9861, 0.9726], ["H", "2a", 0.2818, 0.8639, 0.9545], ["H", "2a", 0.4196, 1.0525, 0.9953], ["I", "2a", 0.3369, 0.2991, 0.4769], ["F", "2a", 0.3086, 0.6642, -0.0289]], "relaxed_in": "r²SCAN+rVV10", "starting_structure": "a calculated one from the Materials Project"}, "values": {"largest_longitudinal_e_C_per_m2": 0.23, "largest_longitudinal_d_pC_per_N": 4.2, "largest_shear_d_pC_per_N": 8.5, "size_of_hydrostatic_d_pC_per_N": 2.8, "largest_longitudinal_g_mV_m_per_N": 49.9, "largest_thickness_coupling_k2_percent": 0.8, "largest_shear_thickness_coupling_k2_percent": 0.7, "largest_clamped_film_e31f_C_per_m2": 0.08, "largest_harvesting_figure_GPa": 0.1, "e_C_per_m2": {"e14": -0.01, "e16": 0.03, "e21": 0.1, "e22": 0.23, "e23": 0.09, "e25": 0.0, "e34": 0.05, "e36": 0.05}, "d_pC_per_N": {"d14": -0.9, "d16": 2.4, "d21": -0.6, "d22": 4.0, "d23": -0.7, "d25": -0.9, "d34": 7.3, "d36": 6.1}, "elastic_constants_GPa": {"C11": 43.4, "C12": 35.6, "C13": 26.5, "C22": 68.8, "C23": 33.2, "C33": 45.6, "C44": 8.0, "C55": 13.2, "C66": 11.3, "C15": -3.7, "C25": 1.3, "C35": -6.8, "C46": -2.2}}, "ground_state": {"method": "r²SCAN+rVV10", "program": "dft", "energy_above_hull_meV_per_atom": 0, "magnetic_order": "none"}, "notes_on_the_results": {"notes": ["The longitudinal e is largest in size along b, at +0.23 C/m². Of that, +0.08 comes from the electrons with the atoms held, and +0.15 from the atoms' shifts, to which the vibration at 76 cm⁻¹ (39% Ag, 23% I, 20% F and 16% O, by kinetic energy) gives +0.24.", "A plate's most nearly longitudinal thickness vibration has a coupling k² of up to 0.8%, with the plate's normal along b. Along it, the static permittivity with the cell held is 11.4, and the stiffness against stretching is 69 GPa. A shear thickness vibration's k² is up to 0.7%, with the normal along (x, y, z) = (0.45, 0.00, 0.89). Its motion is along (x, y, z) = (0.00, 1.00, 0.00), with an e of 0.06 C/m² in size and a stiffness at zero field of 6.9 GPa. The static permittivity along that normal is 7.4.", "In a film that its substrate holds in the plane, the transverse coefficient e₃₁,f, which is the charge on its faces for a stretch in the plane, is up to 0.08 C/m² in size, with the film's normal along (x, y, z) = (0.11, 0.33, 0.94). With that normal, e₃₁,f is −0.08 C/m² for a stretch along (x, y, z) = (−0.66, 0.73, −0.18), against +0.03 for one across that. Of the −0.08, +0.03 comes from the electrons with the atoms held, and −0.11 from the atoms' shifts, to which the vibration at 72 cm⁻¹ (62% I and 36% Ag, by kinetic energy) gives −0.09. The harvesting figure e₃₁,f²/ε is up to 0.10 GPa, with the normal along (x, y, z) = (0.03, 0.26, 0.97), where the film's relative permittivity is 6.7.", "In size, the largest longitudinal d is 4.2 pC/N, along (x, y, z) = (0.19, 0.85, 0.50). The largest voltage coefficient g of a plate with electrodes on its faces, which is d over the free crystal's permittivity, both along its normal, is 49.9 mV m/N, along (x, y, z) = (0.17, 0.67, 0.72). The largest shear coefficient of any cut is 8.5 pC/N in size, with the field along (x, y, z) = (0.39, 0.00, 0.92), and the shear in a plane that contains the field. The hydrostatic coefficient, which is the polarisation that an equal pressure on all sides gives, is 2.8 pC/N in size. For a field along the polar axis, in whichever sense gives the larger result, the least of the three principal strain coefficients is −1.1 pC/N.", "The remaining notes are on the crystal's structure and ground state.", "The crystal's relaxation moved far from the starting structure.", "The crystal's strongest bonds, judged by their lengths, formed layers before its relaxation, and now form a three-dimensional network."]}, "run_times": {"this_property": ["r²SCAN+rVV10 finite-difference Γ-point phonons with their ground state (14 atoms, 120 k-points): 4.0 min on 16 vCPUs (AMD EPYC).", "r²SCAN DFPT permittivity and Born charges with their ground state (14 atoms, 120 k-points, further k-points of its own for the field's response): 2.1 min on 16 vCPUs (AMD EPYC).", "r²SCAN+rVV10 single point with Berry-phase polarisation, 9 runs (14 atoms, 210 k-points): 12 to 23 s each on 16 vCPUs (AMD EPYC), summing to 2.7 min.", "Together these used 2.3 vCPU-hours."]}}